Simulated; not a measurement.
{"series": "on bare cubic TaN(100), distorted: MCl₅ dissociates at its bond to Cl", "what_changes": "the central atom M", "about": "These values are gathered from the members' own records, and the series may have further members that aren't given here. A pair of members is compared in the methods that have both. The methods disagree on it if two put it in opposite orders, each by more than any stated margin, and it's otherwise too close to tell if one is within that margin. Signs are counted likewise. A percentage is null where the mean size is within the margin. Agreement between methods doesn't show that they're right.", "quantities": [{"quantity": "the barrier from the lowest earlier minimum on the surface to the saddle, in eV"}, {"quantity": "the largest rise on the whole way from the reactants to the products, any desorption included, in eV"}, {"quantity": "the saddle's energy from the gas, in eV", "methods_and_checks": ["Plane-wave PAW DFT on slabs in the DFT code, with no zero-point terms. A learned potential proposed the structures, r²SCAN+rVV10 converged them, and any other method is a single point on those. This sort of step missed our check against measurements. Against 10 barriers from the gas to the dissociation of H₂, CH₄ and NH₃ on elemental metals, derived from experiments, r²SCAN+rVV10 was off by 0.34 eV on average (55% of their mean size), and too low in 9. Of 24 differences over 0.3 eV between those cases, r²SCAN+rVV10 had the right sign in 24, and was off by 0.26 eV (35%) on average. Most of the references are for a rigid face, where ours relaxes. That of H₂ on Ru is on the way in from the gas, where ours is a later saddle. No precursor was checked. RPBE has no dispersion term, so can put a state that dispersion binds, as it does a large adsorbed molecule, far too high. The methods' agreement is therefore also counted without it."], "members": [{"member": "Mo", "note": "Its own record lists a doubt. ", "r²SCAN+rVV10": -7.24, "rev-vdW-DF2": -6.26, "RPBE": -4.08}, {"member": "W", "note": "Its own record lists a doubt.", "r²SCAN+rVV10": -6.7, "rev-vdW-DF2": -5.96, "RPBE": -3.77}], "agreement": {"margin": 0.03, "all methods but RPBE": {"on_each_member's_sign": {"agree": 2, "disagree": 0}, "on_each_pair's_order": {"agree": 1, "disagree": 0}}, "all methods": {"on_each_member's_sign": {"agree": 2, "disagree": 0}, "on_each_pair's_order": {"agree": 1, "disagree": 0}}, "rev-vdW-DF2 against r²SCAN+rVV10": {"on_each_member's_sign": {"agree": 2, "disagree": 0}, "on_each_pair's_order": {"agree": 1, "disagree": 0}, "mean_difference": 0.86, "mean_absolute_difference_as_percent_of_the_mean_size": 12.3, "mean_absolute_difference_in_changes_between_members_as_percent_of_their_mean_size": 44.4}, "RPBE against r²SCAN+rVV10": {"on_each_member's_sign": {"agree": 2, "disagree": 0}, "on_each_pair's_order": {"agree": 1, "disagree": 0}, "mean_difference": 3.04, "mean_absolute_difference_as_percent_of_the_mean_size": 43.7, "mean_absolute_difference_in_changes_between_members_as_percent_of_their_mean_size": 42.6}}}, {"quantity": "the adsorption energy, in eV", "methods_and_checks": ["Plane-wave PAW DFT on slabs in the DFT code, with no zero-point terms. A learned potential proposed the structures, r²SCAN+rVV10 converged them, and any other method is a single point on those. This sort of step missed our check against measurements. Against 10 barriers from the gas to the dissociation of H₂, CH₄ and NH₃ on elemental metals, derived from experiments, r²SCAN+rVV10 was off by 0.34 eV on average (55% of their mean size), and too low in 9. Of 24 differences over 0.3 eV between those cases, r²SCAN+rVV10 had the right sign in 24, and was off by 0.26 eV (35%) on average. Most of the references are for a rigid face, where ours relaxes. That of H₂ on Ru is on the way in from the gas, where ours is a later saddle. No precursor was checked. RPBE has no dispersion term, so can put a state that dispersion binds, as it does a large adsorbed molecule, far too high. The methods' agreement is therefore also counted without it."], "members": [{"member": "Mo", "note": "Its own record lists a doubt. ", "r²SCAN+rVV10": -7.97, "rev-vdW-DF2": -7.12, "RPBE": -5.04}, {"member": "W", "note": "Its own record lists a doubt.", "r²SCAN+rVV10": -7.27, "rev-vdW-DF2": -6.5, "RPBE": -4.36}], "agreement": {"margin": 0.03, "all methods but RPBE": {"on_each_member's_sign": {"agree": 2, "disagree": 0}, "on_each_pair's_order": {"agree": 1, "disagree": 0}}, "all methods": {"on_each_member's_sign": {"agree": 2, "disagree": 0}, "on_each_pair's_order": {"agree": 1, "disagree": 0}}, "rev-vdW-DF2 against r²SCAN+rVV10": {"on_each_member's_sign": {"agree": 2, "disagree": 0}, "on_each_pair's_order": {"agree": 1, "disagree": 0}, "mean_difference": 0.81, "mean_absolute_difference_as_percent_of_the_mean_size": 10.6, "mean_absolute_difference_in_changes_between_members_as_percent_of_their_mean_size": 11.4}, "RPBE against r²SCAN+rVV10": {"on_each_member's_sign": {"agree": 2, "disagree": 0}, "on_each_pair's_order": {"agree": 1, "disagree": 0}, "mean_difference": 2.92, "mean_absolute_difference_as_percent_of_the_mean_size": 38.3, "mean_absolute_difference_in_changes_between_members_as_percent_of_their_mean_size": 2.9}}}, {"quantity": "the reaction energy, in eV", "methods_and_checks": ["Plane-wave PAW DFT on slabs in the DFT code, with no zero-point terms. A learned potential proposed the structures, r²SCAN+rVV10 converged them, and any other method is a single point on those. This sort of step missed our check against measurements. Against 10 barriers from the gas to the dissociation of H₂, CH₄ and NH₃ on elemental metals, derived from experiments, r²SCAN+rVV10 was off by 0.34 eV on average (55% of their mean size), and too low in 9. Of 24 differences over 0.3 eV between those cases, r²SCAN+rVV10 had the right sign in 24, and was off by 0.26 eV (35%) on average. Most of the references are for a rigid face, where ours relaxes. That of H₂ on Ru is on the way in from the gas, where ours is a later saddle. No precursor was checked. RPBE has no dispersion term, so can put a state that dispersion binds, as it does a large adsorbed molecule, far too high. The methods' agreement is therefore also counted without it."], "members": [{"member": "Mo", "note": "Its own record lists a doubt. ", "r²SCAN+rVV10": -8.64, "rev-vdW-DF2": -7.77, "RPBE": -5.52}, {"member": "W", "note": "Its own record lists a doubt.", "r²SCAN+rVV10": -7.71, "rev-vdW-DF2": -6.9, "RPBE": -4.59}], "agreement": {"margin": 0.03, "all methods but RPBE": {"on_each_member's_sign": {"agree": 2, "disagree": 0}, "on_each_pair's_order": {"agree": 1, "disagree": 0}}, "all methods": {"on_each_member's_sign": {"agree": 2, "disagree": 0}, "on_each_pair's_order": {"agree": 1, "disagree": 0}}, "rev-vdW-DF2 against r²SCAN+rVV10": {"on_each_member's_sign": {"agree": 2, "disagree": 0}, "on_each_pair's_order": {"agree": 1, "disagree": 0}, "mean_difference": 0.84, "mean_absolute_difference_as_percent_of_the_mean_size": 10.3, "mean_absolute_difference_in_changes_between_members_as_percent_of_their_mean_size": 6.5}, "RPBE against r²SCAN+rVV10": {"on_each_member's_sign": {"agree": 2, "disagree": 0}, "on_each_pair's_order": {"agree": 1, "disagree": 0}, "mean_difference": 3.12, "mean_absolute_difference_as_percent_of_the_mean_size": 38.2, "mean_absolute_difference_in_changes_between_members_as_percent_of_their_mean_size": 0.0}}}]}